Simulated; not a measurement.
{"formula": "LuFe5P3", "space_group": "Pnma", "property": "electric field gradients and quadrupole couplings", "method": {"name": "r²SCAN", "program": "dft", "known_error": "In our tests on 74 crystals, none a known magnet or with a U, 83 quadrupole couplings lay typically 10% from the measured ones, but small ones can be far off, and in four salts with nearly degenerate d orbitals Fe's Mössbauer splittings were mostly 1.6 to 3 times too large."}, "notes": ["The gradients are for atoms at rest. Vzz is the tensor's principal value of largest size. A coupling is the size of eQVzz/h, for the isotope's tabulated quadrupole moment Q (Stone, IAEA, INDC(NDS)-0833, 2021). A site's number counts its element's sites in the structure's order.", "Spin–orbit coupling is left out, which can move the gradients at and beside Lu. In our tests it moved some heavy elements' by next to nothing, and Bi's in Bi₂Se₃ by over half.", "The gradients are those of the magnetic state, whose order, uneven filling of the orbitals or slight distortion can give a site a gradient or an asymmetry that the structure's symmetry forbids. Where it makes a site's atoms differ, the largest is given. An NQR line leaves out the hyperfine field of that order, which would split it.", "The remaining notes are on the crystal's structure and ground state.", "r²SCAN puts the magnetic metals Cr, Fe and Co too low in energy beside many of their compounds, so one that has been made can seem unstable, most of all where that element is among its competing phases.", "r²SCAN can give a metal moments that are too large, or that the real one lacks, and can choose the wrong order."], "structure": {"cell": {"a": 12.224, "b": 3.58, "c": 10.672}, "sites": [["Lu", "4c", 0.208, 0.25, 0.0863], ["Fe", "4c", 0.1834, 0.25, 0.7885], ["Fe", "4c", 0.1904, 0.25, 0.3796], ["Fe", "4c", 0.4348, 0.25, 0.9627], ["Fe", "4c", 0.4763, 0.25, 0.2206], ["Fe", "4c", 0.4956, 0.25, 0.589], ["P", "4c", 0.1174, 0.25, 0.5876], ["P", "4c", 0.3778, 0.25, 0.76], ["P", "4c", 0.3789, 0.25, 0.4133]], "relaxed_in": "r²SCAN", "starting_structure": "a calculated one from the Materials Project"}, "values": {"sites": {"Lu": {"Vzz_1e21_V_per_m2": -2.97, "asymmetry": 0.53, "Vzz_axis": "at 40° to its shortest bond (to P)", "isotope": "175Lu", "quadrupole_coupling_size_MHz": 251, "highest_NQR_line_MHz": 52.1}, "Fe1": {"Vzz_1e21_V_per_m2": -1.08, "asymmetry": 0.59}, "Fe2": {"Vzz_1e21_V_per_m2": -1.26, "asymmetry": 0.42}, "Fe3": {"Vzz_1e21_V_per_m2": -1.38, "asymmetry": 0.37}, "Fe4": {"Vzz_1e21_V_per_m2": -6.01, "asymmetry": 0.13}, "Fe5": {"Vzz_1e21_V_per_m2": 1.78, "asymmetry": 0.64}, "P1": {"Vzz_1e21_V_per_m2": -1.62, "asymmetry": 0.64}, "P2": {"Vzz_1e21_V_per_m2": -1.78, "asymmetry": 0.71}, "P3": {"Vzz_1e21_V_per_m2": 0.73, "asymmetry": 0.07}}}, "ground_state": {"method": "r²SCAN", "program": "dft", "energy_above_hull_meV_per_atom": 11, "magnetic_order": "antiferromagnetic"}, "notes_on_the_results": {"notes": ["At Fe1, Fe2, Fe3, Fe4, Fe5, P1, P2 and P3, a coarser mesh of k-points may change the gradient by up to a quarter, or by 0.04 × 10²¹ V/m² where it is small."]}, "run_times": {"this_property": ["r²SCAN single point with electric field gradients, 2 runs (36 atoms, spin-polarised): 1.7 min (108 k-points) and 4.1 min (240 k-points) on 16 vCPUs (AMD EPYC)."]}}